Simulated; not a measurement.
{"formula": "La3PdZn", "space_group": "C2/m", "property": "Bader charges", "method": {"name": "r²SCAN, with Bader's analysis of the density", "program": "our DFT code", "known_error": "In our tests on over 100 crystals, our DFT code's and VASP's mean charges of an element differed by 0.01 e in the median, and by about 0.3 e at most, in perchlorates, where our DFT code's match a calculation with all the electrons."}, "notes": ["Sites are numbered by element in the order of the structure's list, and are given only where an element's atoms differ by 0.05 e or more.", "A Bader charge is not an oxidation state: in a salt it's usually smaller, and in an alloy it also counts how the atoms share the space.", "Our own script averages the atoms' charges, and gives any maximum of the density on a bond between two like atoms of a non-metal or metalloid to those atoms.", "Electrons between the atoms, as in an electride, count as an atom's unless the density has a maximum there."], "structure": {"cell": {"a": 9.283, "b": 6.878, "c": 9.674, "beta": 117.22}, "sites": [["La", "4i", 0.1064, 0, 0.3196], ["La", "4i", 0.28, 0, 0.6815], ["La", "4i", 0.3127, 0, 0.0946], ["Pd", "4g", 0, 0.2181, 0], ["Zn", "4h", 0, 0.3208, 0.5]], "relaxed_in": "r²SCAN", "starting_structure": "a calculated one from the Alexandria database"}, "values": {"mean_charges_e": {"La": 0.97, "Pd": -1.65, "Zn": -1.26}, "charges_of_unlike_sites_e": {"La1": 0.92, "La2": 0.85, "La3": 1.14}, "mean_basin_volumes_Å3": {"La": 26.6, "Pd": 29.4, "Zn": 27.9}}, "ground_state": {"method": "r²SCAN", "program": "our DFT code", "energy_above_hull_meV_per_atom": 38, "magnetic_order": "none"}, "run_times": {"this_property": ["Our DFT code, r²SCAN single point with Bader charges (10 atoms, 300 k-points): 17 s on 16 vCPUs (AMD EPYC)."]}}